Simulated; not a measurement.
{"formula": "Ba3NF3", "space_group": "P2_1/m", "property": "Bader charges", "method": {"name": "r²SCAN, with Bader's analysis of the density", "program": "our DFT code", "known_error": "In our tests on over 100 crystals, our DFT code's and VASP's mean charges of an element differed by 0.01 e in the median, and by about 0.3 e at most, in perchlorates, where our DFT code's match a calculation with all the electrons."}, "notes": ["Sites are numbered by element in the order of the structure's list, and are given only where an element's atoms differ by 0.05 e or more.", "A Bader charge is not an oxidation state: in a salt it's usually smaller, and in an alloy it also counts how the atoms share the space.", "Our own script averages the atoms' charges, and gives any maximum of the density on a bond between two like atoms of a non-metal or metalloid to those atoms.", "The remaining notes are on the crystal's structure and ground state.", "The gap in r²SCAN is typically 20 to 30% too narrow, by our tests."], "structure": {"cell": {"a": 7.602, "b": 4.052, "c": 10.602, "beta": 102.14}, "sites": [["Ba", "2e", 0.0831, 0.25, 0.3677], ["Ba", "2e", 0.2247, 0.25, 0.9244], ["Ba", "2e", 0.5933, 0.25, 0.3453], ["N", "2e", 0.1675, 0.25, 0.657], ["F", "2e", 0.0103, 0.25, 0.108], ["F", "2e", 0.5544, 0.25, 0.0977], ["F", "2e", 0.6478, 0.25, 0.6053]], "relaxed_in": "r²SCAN", "starting_structure": "a calculated one from the Alexandria database"}, "values": {"mean_charges_e": {"Ba": 1.5, "N": -1.87, "F": -0.87}, "charges_of_unlike_sites_e": {"Ba1": 1.42, "Ba2": 1.6, "Ba3": 1.47}, "mean_basin_volumes_Å3": {"Ba": 26.7, "N": 21.6, "F": 17.3}}, "ground_state": {"method": "r²SCAN", "program": "our DFT code", "energy_above_hull_meV_per_atom": 41, "magnetic_order": "none"}, "notes_on_the_results": {"notes": ["The basins leave out 4% of the cell, where the density is under 0.001 electrons per bohr³."]}, "run_times": {"this_property": ["Our DFT code, r²SCAN single point with Bader charges (14 atoms, 120 k-points): 33 s on 4 vCPUs (AMD EPYC)."]}}